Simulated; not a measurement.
{"material": "amorphous B₆₄Al₃₆ oxide", "family": "silicate glasses and oxynitrides", "design": {"base": "Al", "second": "B", "second_percent": 64, "third": null, "third_percent": 0, "fourth": null, "fourth_percent": 0, "nitrogen": 0}, "nominal_atomic_percent": {"Al": 14.4, "B": 25.6, "O": 60.0}, "method": "One cell of this glass, which learned potentials quenched from the melt and DFT then relaxed. One cell's values scatter about the glass's. Springs kept the hot anions from pairing. So fast a quench leaves more disorder than a real glass has, and the composition may really crystallise or unmix. VASP then calculated the cells in r²SCAN+rVV10 at one k-point, without spin. A cell counts as relaxed if no force is over 0.15 eV/Å. A learned potential proposes how the ions follow a strain or a field, and directions in which it slides are pinned. That can leave one cell's modulus a fifth too high. The moduli are Voigt's averages, an upper bound. Neighbours are counted within 1.32 times the cation's usual distance to its three nearest anions, and their means are over the cations. The mean bond length averages each kind of bond's median. The formation energy is from the elements' crystals and molecules, whose runs had their own cutoff and k-meshes, with no correction. The electrons' responses are plain r²SCAN's. The spectrum is of independent electrons on a finer mesh, with the empty bands raised by HSE06's shift. Tauc's line is fitted where α is 30,000 to 200,000 per cm, and no gap is given where it ends well below the cells' lowest transitions. The index is at 633 nm, from ε∞ in a finite field, with that spectrum's dispersion.", "check_against_measurements": {"summary": "Against measurements on dense films and bulk glasses of oxides and oxynitrides, this method's mean error, and its root-mean-square error in a change, were: density 1% low and 5% (45 cases); Young's modulus 18% low and 21% (29 cases); index 1% high and 3% (34 cases); dielectric constant κ 3% low and 37% (76 cases); Tauc gap 13% low and 23% (31 cases, and 1 with no value). Over amorphous materials of all sorts, they were 1% high and 2% for 50 bond lengths, and 1% high and 13% for 53 coordination numbers. No formation energy or thermal conductivity was compared.", "properties": {"density": {"bar": "met", "least_change_taken_as_resolved": "12%"}, "Young's modulus": {"bar": "missed, with an error in a change of 21% (23% among films), against a bar of 11% and 64% for predicting no change", "least_change_taken_as_resolved": "26%"}, "refractive index": {"bar": "missed, with an error in a change of 4.1% among films, against a bar of 3.5% and 19% for predicting no change", "least_change_taken_as_resolved": "7%"}, "dielectric constant κ": {"bar": "missed, with an error in a change of 37% (45% among films), against a bar of 15% and 90% for predicting no change", "least_change_taken_as_resolved": "57%"}, "Tauc gap": {"bar": "missed, with an error in a change of 23%, against a bar of 9% and 39% for predicting no change", "least_change_taken_as_resolved": "26%"}, "mean bond length": {"bar": "missed, with an error in a change of 2.7% among films, against a bar of 2% and 22% for predicting no change", "least_change_taken_as_resolved": "4%"}, "mean coordination number": {"bar": "missed, with an error in a change of 13% (15% among films), against a bar of 10% and 69% for predicting no change", "least_change_taken_as_resolved": "17%"}}}, "atoms_in_the_cell": {"Al": 14, "B": 26, "O": 60}, "density_g_per_cm3": 2.163, "youngs_modulus_gpa": 48.718, "mean_coordination": 3.525, "mean_bond_length_angstrom": 1.56, "formation_energy_ev_per_atom": -2.712, "static_dielectric_constant": 4.483, "refractive_index": 1.513, "tauc_gap_ev": 6.669, "bulk_modulus_gpa": 26.665, "shear_modulus_gpa": 20.376, "electronic_dielectric_constant": 2.263, "hse06_gap_between_levels_at_gamma_ev": 6.045, "failures": [], "structure_from_the_learned_potential": {"cubic_cell_side_angstrom": 10.759, "positions_angstrom": {"Al": [[9.003, 8.152, 2.254], [9.727, 4.583, 8.467], [8.75, 5.823, 0.532], [5.351, 5.311, 0.931], [4.78, 5.751, 8.47], [10.18, 3.027, 5.895], [7.725, 2.619, 6.977], [0.746, 10.161, 2.36], [8.661, 0.447, 1.235], [2.596, 4.09, 2.112], [10.08, 1.434, 8.842], [6.884, 2.905, 2.573], [5.202, 1.893, 5.51], [2.761, 4.588, 10.367]], "B": [[4.143, 5.908, 3.591], [8.287, 5.483, 3.311], [2.438, 0.288, 0.025], [2.438, 2.551, 4.485], [1.411, 1.791, 6.717], [10.686, 8.08, 0.542], [2.945, 7.422, 8.654], [5.4, 7.644, 2.488], [4.856, 0.167, 0.37], [7.792, 1.347, 4.578], [0.056, 1.155, 0.857], [7.299, 5.489, 9.471], [9.899, 9.552, 8.231], [10.341, 5.59, 4.796], [4.668, 2.654, 0.79], [7.764, 10.746, 8.063], [0.689, 9.619, 4.973], [3.319, 5.765, 6.005], [2.976, 0.717, 8.414], [9.117, 9.93, 4.491], [10.274, 3.412, 0.209], [1.294, 7.319, 5.616], [5.229, 0.125, 7.518], [1.524, 5.152, 8.52], [0.883, 8.358, 9.051], [6.583, 9.478, 1.529]], "O": [[6.572, 1.926, 4.141], [4.218, 0.199, 8.476], [9.008, 5.704, 4.428], [0.203, 2.138, 7.301], [1.424, 9.979, 3.888], [4.453, 5.063, 10.15], [10.442, 8.302, 8.403], [0.337, 2.508, 0.836], [2.321, 6.686, 6.258], [5.124, 1.497, 0.256], [0.914, 8.307, 10.437], [0.069, 4.388, 5.1], [3.578, 10.451, 0.474], [9.485, 7.463, 0.41], [4.264, 7.431, 8.566], [1.168, 8.668, 5.809], [10.23, 10.281, 5.22], [8.403, 6.452, 2.283], [9.752, 4.457, 0.84], [1.955, 3.938, 8.957], [10.685, 10.619, 8.359], [1.825, 5.097, 0.961], [8.683, 5.635, 9.379], [6.498, 5.484, 8.438], [4.025, 5.2, 6.988], [10.211, 0.575, 2.129], [2.107, 8.487, 8.473], [7.997, 9.528, 1.458], [5.518, 7.007, 1.326], [9.984, 3.16, 9.586], [4.076, 5.136, 2.444], [8.052, 0.06, 4.306], [0.365, 5.387, 7.903], [7.723, 1.748, 1.679], [6.005, 8.889, 2.604], [5.608, 3.467, 1.417], [1.998, 3.073, 3.336], [8.98, 3.805, 7.115], [5.947, 10.119, 0.525], [2.315, 6.192, 9.073], [2.483, 1.194, 7.243], [9.805, 0.754, 10.613], [3.526, 5.412, 4.68], [7.481, 4.44, 3.075], [4.792, 7.118, 3.608], [7.021, 5.383, 0.085], [6.44, 10.624, 8.105], [3.729, 2.369, 4.786], [0.352, 6.723, 4.819], [9.054, 8.753, 3.864], [5.082, 0.298, 6.205], [6.086, 2.756, 6.714], [1.363, 0.285, 0.91], [2.224, 0.836, 9.57], [8.528, 9.63, 8.061], [8.345, 1.294, 8.101], [1.37, 2.17, 5.389], [0.009, 8.637, 1.822], [3.369, 3.059, 0.754], [8.631, 2.119, 5.385]]}}, "structure_relaxed_by_dft": {"cubic_cell_side_angstrom": 10.751, "positions_angstrom": {"Al": [[9.002, 8.152, 2.251], [9.736, 4.581, 8.457], [8.744, 5.82, 0.542], [5.354, 5.301, 0.926], [4.797, 5.729, 8.457], [10.179, 3.017, 5.884], [7.715, 2.626, 6.973], [0.749, 10.164, 2.378], [8.661, 0.459, 1.238], [2.574, 4.079, 2.085], [10.072, 1.435, 8.847], [6.868, 2.911, 2.57], [5.186, 1.885, 5.496], [2.759, 4.589, 10.337]], "B": [[4.136, 5.896, 3.577], [8.257, 5.488, 3.31], [2.433, 0.286, 0.028], [2.417, 2.544, 4.47], [1.398, 1.776, 6.713], [10.692, 8.085, 0.537], [2.973, 7.42, 8.651], [5.405, 7.635, 2.484], [4.853, 0.163, 0.343], [7.782, 1.344, 4.579], [0.072, 1.164, 0.868], [7.308, 5.471, 9.466], [9.896, 9.54, 8.216], [10.318, 5.595, 4.816], [4.661, 2.649, 0.766], [7.757, 10.743, 8.058], [0.697, 9.624, 5.004], [3.323, 5.75, 6.001], [2.961, 0.702, 8.407], [9.109, 9.917, 4.518], [10.28, 3.421, 0.225], [1.286, 7.318, 5.648], [5.216, 0.113, 7.508], [1.532, 5.158, 8.496], [0.898, 8.358, 9.026], [6.584, 9.477, 1.519]], "O": [[6.558, 1.923, 4.132], [4.202, 0.178, 8.475], [8.988, 5.687, 4.425], [0.196, 2.132, 7.307], [1.416, 10.004, 3.912], [4.458, 5.046, 10.135], [10.451, 8.292, 8.369], [0.358, 2.516, 0.848], [2.314, 6.656, 6.263], [5.115, 1.497, 0.218], [0.92, 8.323, 10.415], [0.067, 4.392, 5.109], [3.575, 10.438, 0.468], [9.496, 7.451, 0.417], [4.293, 7.415, 8.555], [1.197, 8.671, 5.828], [10.215, 10.265, 5.267], [8.388, 6.459, 2.282], [9.734, 4.45, 0.864], [1.96, 3.935, 8.923], [10.679, 10.611, 8.368], [1.802, 5.082, 0.93], [8.695, 5.624, 9.382], [6.509, 5.437, 8.427], [4.035, 5.183, 6.983], [10.202, 0.586, 2.141], [2.13, 8.479, 8.462], [8.004, 9.53, 1.451], [5.516, 6.995, 1.318], [10.0, 3.169, 9.586], [4.054, 5.128, 2.423], [8.033, 0.049, 4.34], [0.367, 5.41, 7.895], [7.72, 1.753, 1.692], [6.008, 8.882, 2.593], [5.598, 3.459, 1.408], [1.984, 3.061, 3.313], [8.98, 3.801, 7.116], [5.948, 10.113, 0.513], [2.336, 6.186, 9.07], [2.471, 1.174, 7.228], [9.801, 0.768, 10.611], [3.524, 5.405, 4.672], [7.426, 4.46, 3.072], [4.798, 7.101, 3.603], [7.021, 5.379, 0.09], [6.433, 10.624, 8.094], [3.706, 2.365, 4.79], [0.311, 6.746, 4.87], [9.07, 8.759, 3.854], [5.067, 0.294, 6.194], [6.075, 2.741, 6.704], [1.366, 0.294, 0.926], [2.205, 0.834, 9.564], [8.522, 9.623, 8.046], [8.344, 1.303, 8.096], [1.342, 2.167, 5.382], [0.018, 8.651, 1.816], [3.357, 3.055, 0.737], [8.623, 2.126, 5.375]]}}, "run_times": ["melt and quench on the learned potential PET-MAD-S 1.6 (with VASP's single points, to correct its pressure), 6 runs (100 atoms): 6,801 to 6,987 s each on 4 vCPUs (AMD EPYC).", "r²SCAN+rVV10 relaxation in VASP, 6 runs (100 atoms): 223 to 419 s each on 16 vCPUs (AMD EPYC, Intel Xeon).", "r²SCAN response to a field in VASP, 4 runs (100 atoms): 695 to 1,258 s each on 16 vCPUs (AMD EPYC, Intel Xeon).", "r²SCAN response to a field in VASP (again, by damped steps, as the Born charges had missed their sum rule) (100 atoms): 1,668 s on 16 vCPUs (AMD EPYC).", "r²SCAN+rVV10 force constants in VASP, 4 runs (100 atoms): 382 to 634 s each on 16 vCPUs (AMD EPYC, Intel Xeon).", "r²SCAN+rVV10 elastic constants in VASP, 6 runs (100 atoms): 567 to 1,588 s each on 16 vCPUs (AMD EPYC, Intel Xeon).", "HSE06 levels in VASP, 4 runs (100 atoms): 111 to 132 s each on 16 vCPUs (AMD EPYC, Intel Xeon).", "r²SCAN optical spectrum in VASP, 4 runs (100 atoms): 345 to 564 s each on 16 vCPUs (AMD EPYC)."]}